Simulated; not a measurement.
{"formula": "NaAg2CuCl5", "space_group": "Cmc2_1", "property": "relaxed structure and formation energy", "method": {"name": "r²SCAN+U+rVV10 (U = 3 eV on Cu)", "program": "dft", "known_error": "On oxides, oxysalts and halides of mono- and divalent Cu in our tests, each left out of the fit of its elements' energies, it missed measured formation enthalpies by 0.02 eV per atom on average. Its competing phases and elements may have used any of our builds. Put on one zero, their energies agreed within 0.13 meV per atom in nine of ten, but about one magnetic run in fifty ended in another state."}, "notes": ["The hull is built from a list of measured and predicted phases of these elements, in the same method. Most of those were relaxed by a learned potential and then loosely by DFT, which in a few left the potential's cell as it was.", "The energies of the metals with a U, and of O₂, F₂ and Cl₂, each have a shift that is fitted to measured formation enthalpies.", "A label such as Ag1 counts that element's sites, in the structure's order.", "The formation energy is relative to bcc Na, fcc Ag, Cu's fitted energy and Cl₂'s fitted energy.", "Our list of phases has no other structure of this formula, so none was compared.", "r²SCAN+U+rVV10 can choose the wrong magnetic order, or give one to a crystal that really has none."], "caution": "Some of these results are doubtful; see the notes after them.", "values": {"formation_energy_eV_per_atom": -0.893, "energy_above_hull_meV_per_atom": 97, "band_gap_eV": 0.0, "states_at_fermi_level_per_eV_per_atom": 0.28, "unenhanced_sommerfeld_coefficient_mJ_per_K2_per_mol_of_atoms": 0.66, "density_g_per_cm3": 3.79, "volume_Å3_per_atom": 23.32, "magnetic_order": "ferromagnetic", "kind_of_order_is_decided_in_this_method": false, "net_moment_μB_per_formula_unit": 1.0, "dimensions_of_bonding": 3, "is_polar": true, "nearest_neighbours_Å": {"Cu–Cl": 2.19, "Ag–Cl": 2.62, "Na–Cl": 2.69}, "neighbours": {"Na": "6 Cl at 2.69 to 2.92 Å [NaCl₆ octahedron, angles 76 to 101°]", "Ag1": "6 Cl (2 at 2.69, 2 at 2.80 and 2 at 2.85 Å) [AgCl₆ trigonal prism]", "Ag2": "5 Cl (1 at 2.62, 2 at 2.63 and 2 at 2.71 Å) [AgCl₅ square pyramid]", "Cu": "4 Cl (1 at 2.19, 2 at 2.26 and 1 at 2.29 Å) [CuCl₄ tetrahedron, angles 101 to 127°]", "Cl1": "2 Cu at 2.26 Å (115° apart) and 1 Na at 2.92 Å", "Cl2": "3 Ag (1 at 2.62 and 2 at 2.85 Å) and 2 Na at 2.69 Å", "Cl3": "4 Ag (2 at 2.63 and 2 at 2.80 Å) and 1 Na at 2.83 Å", "Cl4": "1 Cu at 2.29 Å, 2 Ag at 2.71 Å and 2 Na at 2.79 Å", "Cl5": "1 Cu at 2.19 Å and 2 Ag at 2.69 Å"}, "shortest_distances_of_other_pairs_Å": {"Na–Ag": 3.62, "Na–Cu": 3.64, "Na–Na": 3.81, "Ag–Ag": 3.81, "Cu–Cu": 3.81, "Ag–Cu": 4.0}, "lowest_mixture_of_other_formulas": [{"formula": "AgCl", "space_group": "Fm-3m", "share_of_atoms": 0.444, "formation_energy_eV_per_atom": -0.617, "structure_is_from": "the Materials Project"}, {"formula": "CuCl2", "space_group": "C2/m", "share_of_atoms": 0.333, "formation_energy_eV_per_atom": -0.754, "structure_is_from": "the Materials Project"}, {"formula": "NaCl", "space_group": "Fm-3m", "share_of_atoms": 0.222, "formation_energy_eV_per_atom": -2.091, "structure_is_from": "the Materials Project"}], "energy_above_that_mixture_meV_per_atom": 97}, "structure": {"cell": {"a": 3.815, "b": 19.948, "c": 11.034}, "sites": [["Na", "4a", 0, 0.1951, 0], ["Ag", "4a", 0, 0.1241, 0.3159], ["Ag", "4a", 0, 0.1749, 0.6508], ["Cu", "4a", 0, 0.446, 0.3821], ["Cl", "4a", 0, 0.0486, -0.0087], ["Cl", "4a", 0, 0.3058, 0.6715], ["Cl", "4a", 0, 0.3369, 0.9882], ["Cl", "4a", 0, 0.3359, 0.3239], ["Cl", "4a", 0, 0.4662, 0.7634]], "relaxed_in": "r²SCAN+U+rVV10 (U = 3 eV on Cu)", "before_relaxation": {"source": "a calculated one from the Alexandria database", "space_group": "Cmc2_1", "cell": {"a": 3.769, "b": 21.124, "c": 11.407}, "sites": [["Na", "4a", 0, 0.1868, 0], ["Ag", "4a", 0, 0.1281, 0.3333], ["Ag", "4a", 0, 0.1816, 0.6615], ["Cu", "4a", 0, 0.4584, 0.4066], ["Cl", "4a", 0, 0.0502, 0.0154], ["Cl", "4a", 0, 0.3052, 0.6748], ["Cl", "4a", 0, 0.324, 0.9902], ["Cl", "4a", 0, 0.3544, 0.3185], ["Cl", "4a", 0, 0.4578, 0.7898]]}}, "notes_on_the_results": {"notes": ["DFT reaches this structure both by itself and after a learned potential has taken the relaxation's first steps. No distortion of lower symmetry was looked for, except any that an order of spins or orbitals brings, so the crystal may be unstable against one.", "The states at the Fermi level are averaged over about 0.1 eV. Its bands overlap so little that this average may be what gives it most of them, so they and the Sommerfeld coefficient are only rough.", "Through its 6 Cl, Na shares edges with 2 Na, 4 Ag and 2 Cu, and corners with 6 Ag. Through its 6 Cl, Ag1 shares faces with 2 Ag, edges with 1 Na and 1 Ag, and corners with 4 Na, 4 Ag (Ag–Cl–Ag 122 to 169°) and 2 Cu. Through its 5 Cl, Ag2 shares edges with 3 Na and 3 Ag, and corners with 2 Na, 4 Ag (Ag–Cl–Ag 122 to 169°) and 2 Cu. Through its 4 Cl, Cu shares edges with 2 Na, and corners with 4 Ag and 2 Cu (Cu–Cl–Cu 115°).", "The magnetic order is undecided, since the lowest states are too close to rank with confidence.", "Occupations of the d shells' natural orbitals, out of 1 for each spin, with U = 3 eV on Cu: Cu, majority 1.00 × 3, 0.99 × 2 and minority 1.00, 0.99 × 3, 0.55.", "The electrons with a U may settle in several states, and this is the lowest that a search found in this cell.", "It has no gap, as the valence and conduction bands overlap, by at least 0.05 eV.", "The crystal comes out as a metal with its U, which suits insulators: a U favours moments, and an order of charges or orbitals that would open a gap can be missed."]}, "run_times": {"relaxation_and_ground_state": ["The learned potential PET-MAD, first guess at the structure, which DFT may not use (18 atoms): 15 s on 4 vCPUs (AMD EPYC).", "r²SCAN+U+rVV10 single point, 6 runs (18 atoms, spin-polarised): from 35 s (20 k-points, light settings) to 52 s (20 k-points) on 4 vCPUs (Intel Xeon), summing to 4.6 min.", "r²SCAN+U+rVV10 single point, 19 runs: from 5 s (18 atoms, 81 k-points, light settings) to 4.4 min (72 atoms, 36 k-points, spin-polarised, light settings) on 16 vCPUs, summing to 17 min.", "r²SCAN+U+rVV10 search for the lowest filling of the orbitals, 3 runs (18 atoms, 10 k-points, spin-polarised, light settings): 85 s to 15 min each on 4 vCPUs (Intel Xeon), summing to 28 min.", "r²SCAN+U+rVV10 relaxation, 2 runs (18 atoms, spin-polarised): 56 s (40 k-points, 6 steps) and 2.0 min (120 k-points, 8 steps) on 16 vCPUs (Intel Xeon).", "r²SCAN+U+rVV10 single point with band energies, 3 runs (18 atoms, 240 k-points, spin-polarised): from 25 s (bands at 21 k-points) to 81 s (bands at 118 k-points) on 16 vCPUs, summing to 3.0 min.", "Together these used 8.3 vCPU-hours."]}}